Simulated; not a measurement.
{"formula": "Fr2AgInF6", "space_group": "Fm-3m", "property": "band gap", "method": {"name": "HSE06, without phonons or spin–orbit coupling, but for the values that name the coupling", "program": "dft"}, "notes": ["The change that spin–orbit coupling makes to the gap is from HSE06 made self-consistent with it.", "The remaining notes are on the crystal's structure and ground state.", "Nearly all the compounds of Fr from which the hull is built are copies of like elements' compounds, so a missing competing phase is likelier than usual."], "values": {"band_gap_eV": 4.11, "gap_type": "direct", "valence_top_at": "Γ", "conduction_bottom_at": "Γ", "least_direct_gap_eV": 4.11, "band_gap_with_spin_orbit_eV": 4.05, "least_direct_gap_with_spin_orbit_eV": 4.05}, "structure": {"cell": {"a": 9.139}, "sites": [["Fr", "8c", 0.25, 0.25, 0.25], ["Ag", "4a", 0, 0, 0], ["In", "4b", 0.5, 0.5, 0.5], ["F", "24e", 0.2711, 0, 0]], "relaxed_in": "r²SCAN", "starting_structure": "a guess, made by putting other elements into another crystal's structure, with its cell estimated from like compounds, by learned potentials and a fit to DFT's volumes"}, "ground_state": {"method": "r²SCAN", "program": "dft", "energy_above_hull_meV_per_atom": 0, "band_gap_eV": 2.73, "band_gap_with_spin_orbit_eV": 2.68, "magnetic_order": "none"}, "notes_on_the_results": {"notes": ["The valence bands are as high at X, to within 0.01 eV."], "on_the_method": {"known_error": "In our tests on ten ionic halides to which it gave 4 to 6 eV, HSE06 was 1.1 to 2.6 eV narrower than the measured band gap."}}, "run_times": {"this_property": ["HSE06 single point (10 atoms, 4×4×4 k-mesh): 15 s on 16 vCPUs (Intel Xeon).", "HSE06 single point with band energies (10 atoms, 3×3×3 k-mesh, bands at 1 k-point): 11 s on 16 vCPUs (Intel Xeon).", "HSE06+SOC single point with band energies (10 atoms, 3×3×3 k-mesh, bands at 1 k-point): 3.0 min on 32 vCPUs (Intel Xeon).", "Together these used 1.7 vCPU-hours."]}}